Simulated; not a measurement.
{"formula": "HgCd2Te3", "space_group": "Cc", "property": "orbital make-up of the electronic states", "method": {"name": "r²SCAN+rVV10, with Löwdin's projections of the states", "program": "our DFT code", "known_error": "In our tests on 61 crystals, our DFT code and VASP agreed within 0.05 eV on a centre and 1 point on a share nine times in ten, but another choice of orbitals often changes a share by 10 to 60% of itself, and typically moves a centre by 0.1 eV, or by 0.3 for an early metal's d and 0.7 for a metal's p."}, "notes": ["Our DFT code projects the states on free atoms' orbitals, made orthogonal by Löwdin's method, and our own script averages over energy, so counts and shares are approximate.", "A shell's centre is the mean energy of the middle 80% of its filled states, over all its element's atoms, and its marks are the means around their 10% and 90% points. Its count includes its share of the bonds, so a formally empty shell has one too.", "In our tests against measurement (in arXiv:1505.05245 and arXiv:2007.11150), r²SCAN put the d states of Zn and Cd 1.6 to 3.2 eV too high.", "Energies are from the valence-band top, and states are counted down to −17 eV. A shell may have gaps between its marks, so its centre is a mean and needn't be a level. Weight in a distant band can pull a mark far out, and the centre too.", "The shares of the highest filled and the lowest empty state are means over any states that are degenerate with them. Those within 0.3 eV can differ, since a flatter band nearby can outweigh that state.", "These states are calculated without spin–orbit coupling, which would split Hg 5d and Te 5p, and could mix or swap the make-up of the band edges.", "The remaining notes are on the crystal's structure and ground state.", "The ground state's two gaps alone don't show whether spin–orbit coupling has inverted the bands.", "Without spin–orbit coupling, a narrow gap in r²SCAN+rVV10 of a compound of Sb, Te, Hg or Tl can be too wide as well as too narrow.", "With spin–orbit coupling a gap in r²SCAN+rVV10 is usually too narrow, unless the bands are inverted, so it needn't be nearer the real one than the gap without."], "caution": "Some of these results are doubtful; see the notes after them.", "values": {"filled_shells": {"Hg 5d": {"electrons_per_atom": 10.0, "centre_eV": -6.73, "lower_mark_eV": -7.0, "upper_mark_eV": -6.2}, "Cd 4d": {"electrons_per_atom": 10.0, "centre_eV": -8.45, "lower_mark_eV": -8.6, "upper_mark_eV": -8.2}, "Te 5s": {"electrons_per_atom": 1.9, "centre_eV": -11.0, "lower_mark_eV": -11.4, "upper_mark_eV": -7.3}, "Te 5p": {"electrons_per_atom": 5.0, "centre_eV": -2.14, "lower_mark_eV": -5.0, "upper_mark_eV": -0.7}}, "shares_within_0.3_eV_of_the_valence_band_top_percent": {"Te 5p": 91, "Hg 5d": 3, "Cd 4d": 3, "the rest": 3}, "shares_within_0.3_eV_of_the_conduction_band_bottom_percent": {"Te 5s": 23, "Te 5p": 15, "the rest": 61}, "shares_of_the_highest_filled_state_percent": {"Te 5p": 92, "Hg 5d": 4, "Cd 4d": 3, "the rest": 2}, "shares_of_the_lowest_empty_state_percent": {"Te 5s": 28, "Te 5p": 3, "the rest": 69}}, "structure": {"cell": {"a": 7.985, "b": 13.828, "c": 7.989, "beta": 109.52}, "sites": [["Hg", "4a", 0, 0.0832, 0], ["Cd", "4a", -0.0007, 0.4168, 0.0005], ["Cd", "4a", 0.0006, 0.25, 0.5005], ["Te", "4a", 0.3744, 0.4164, 0.1247], ["Te", "4a", 0.3751, 0.2497, 0.6261], ["Te", "4a", 0.3759, 0.0835, 0.126]], "relaxed_in": "r²SCAN+rVV10", "starting_structure": "a calculated one from the Alexandria database"}, "ground_state": {"method": "r²SCAN+rVV10", "program": "our DFT code", "energy_above_hull_meV_per_atom": 4, "magnetic_order": "none"}, "notes_on_the_results": {"notes": ["At the conduction-band bottom the band is so light that few k-points lie near it, so the shares within 0.3 eV of it may be off by 10 points.", "The rest of the states lies in shells that aren't named, such as most elements' outer s, or in no orbital, as between the atoms. At the conduction-band bottom it is so large that the named shells are a poor description. Most metals' empty p shells aren't projected on, so their neighbours' counts and shares take in part of that weight."]}, "run_times": {"this_property": ["Our DFT code, r²SCAN+rVV10 single point with density of states (12 atoms, 100 k-points, 648-point k-mesh for the density of states): 2.2 min on 16 vCPUs (AMD EPYC)."]}}